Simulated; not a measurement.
{"fragment": "AlHI", "formula": "AlHI", "face": "NiAl(110)", "about": "Part of a network of reactions for the thermal atomic layer deposition of NiAl on itself. The slab was cut from the crystal at rev-vdW-DF2's lattice (a = 2.881 Å), and is 6.2 Å thick, with its lowest 50% of atoms held and Al and Ni outermost. In rev-vdW-DF2 it had the lowest surface energy of 8 endings of 5 low-index faces that aren't polar, each in its smallest cell, at chemical potentials midway between those of the film's equilibria with its two neighbouring solids. In rev-vdW-DF2's tests of this slab with Cl, CO and an adatom, a finer k-mesh than the energies' moved an energy of adsorption by up to 0.02 eV (1.2%), a wider cell (where the site was the same) by 0.01 eV (1.1%), and more held layers by 0.04 eV (2.9%), where the percentages are of those energies' mean size.", "method": "Plane-wave PAW DFT. rev-vdW-DF2 made the structures and vibrations, from starts that learned potentials proposed, and r²SCAN+rVV10, optB88-vdW and RPBE are single points on those structures. optB88-vdW is close kin to rev-vdW-DF2, so their agreement shows little, and RPBE has no dispersion, so it binds large fragments too weakly. A star marks what is adsorbed. Each fragment is alone in its cell on a clean face, where a film that grows is crowded and rough. Energies are electronic, with no zero-point energy unless they say so. The slab is Al32Ni32, with its lowest 32 atoms held, in a cell of 0.94 nm² by 22.5 Å, with a dipole correction. Its k-mesh is 2×2 shifted for structures and 3×3 for energies, which are extrapolated from a Gaussian smearing of 0.2 eV. Each energy had a search for lower electronic states. rev-vdW-DF2's also tested for a magnet, and the other methods have spin only where it found one. Free molecules and solids were relaxed in rev-vdW-DF2 too, in cells and meshes of their own, and each method has one cutoff for them and the slab. Atoms count as bonded within 1.22 times the sum of their covalent radii plus 0.1 Å, and hollows of different stacking aren't told apart. Wavenumbers are with the slab held still, so by the reduced mass the stretch of a bond to one of its atoms is too low, by up to about half where that atom is much the lighter.", "search": "The learned potential PET-MAD relaxed 40 starts, which were made by docking it at random sites. It then tried 16 changes to the lowest. Another learned potential relaxed 96 more starts. DFT relaxed 3 of the proposed structures.", "known_errors": ["Against 9 binding energies of H, O and small molecules on Ru, Rh and Ir, derived from measurements, the mean absolute error was 0.33 eV (29% of the mean size) in rev-vdW-DF2, 0.49 (43%) in r²SCAN+rVV10, 0.33 (29%) in optB88-vdW and 0.29 (25%) in RPBE. In rev-vdW-DF2, all of them were too strong. RPBE's error is mostly that of NH₃ and two alkanes, which it binds too weakly or not at all. In rev-vdW-DF2, 7 differences between them of over 0.2 eV (0.61 on average) were 25% off, and 100% had the right sign. So rev-vdW-DF2 missed our pass mark (0.2 eV and 25%, with differences under 50% off and 85% right in sign). Trends between faces are barely tested. No measured case had a halogen, a precursor or a large ligand, or was on Mo or a compound.", "In all 26 whole reactions that were checked against tabulated enthalpies (of metal halides, carbonyls and RuO₄), all four methods put the way from the gaseous precursor to the film too far uphill, by a mean 1.6 to 1.9 eV a molecule (47% to 57% of the mean size). Their spread doesn't show this error, and how it's shared among the steps is unknown.", "A random 75 early fragments were searched again, about three times as hard and from another seed. In rev-vdW-DF2 that found a state over 0.1 eV lower (3% of a mean formation energy) in 6 of them, by at most 0.8 eV. The larger ones among them had had about 50 to 65 starts on PET-MAD, where later ones have 112."], "first_starts_that_became_something_else_on_PET-MAD": {"AlH* + I*": 9, "AlI* + H*": 5, "Al* + H* + I*": 2}, "formation_energy_eV": {"reaction": "Al(solid) + HI(g) → AlHI*", "rev-vdW-DF2": -2.06, "r²SCAN+rVV10": -2.34, "optB88-vdW": -2.14, "RPBE": -1.67, "range": "0.67 eV, 33% of their mean size (0.28 eV without RPBE)", "signs": "agree"}, "in_rev-vdW-DF2": {"bonded": "Al to 2 Al and 2 Ni; H to 1 Ni", "bonds_to_the_slab_Å": {"Al1–Ni(s)": [2.33, 2.38], "Al1–Al(s)": [2.81, 2.81], "H2–Ni(s)": [1.56]}, "own_bonds_Å": {"Al1–H2": 1.87, "Al1–I3": 2.48}, "bader_charge_e": 0.45, "bader_charges_e": {"Al1": 1.58, "H2": -0.44, "I3": -0.69}, "work_function_eV": {"clean": 4.89, "with_it": 5.05}, "d_band_centre_of_the_bonded_atoms_when_clean_eV": -1.53, "largest_move_of_a_slab_atom_Å": 0.22, "wavenumbers_cm-1": "17 24 98 139 192 275 434 831 1616", "poses_and_their_eV_above_it_on_the_structures_mesh": [["Al to 2 Al and 2 Ni; H to 1 Ni", 0.0], ["Al to 2 Al and 2 Ni; H to 1 Al", 0.13], ["Al to 2 Al and 2 Ni; I to 1 Al", 0.16]], "structure_Å": "Al1 0.00 0.00 1.79; H2 -1.07 -1.52 1.58; I3 0.15 0.22 4.26; Al(s) -1.79 1.14 -0.05; Al(s) 1.67 -1.31 -0.05; Ni(s) 0.76 1.08 -0.13; Ni(s) -0.93 -1.32 0.04"}, "run_times": ["a search for a fragment's poses with the learned potential PET-MAD (67 atoms): 148 s on 16 vCPUs (AMD EPYC).", "relaxations with a learned potential, and not DFT (67 atoms): 11 s on one shared H100.", "rev-vdW-DF2 relaxation of a slab, 4 runs (64 to 67 atoms): 23 to 64 s each on 16 vCPUs (AMD EPYC).", "rev-vdW-DF2 single point on a slab, with a search for lower electronic states, 3 runs (64 to 67 atoms): 11 to 190 s each on 16 vCPUs (AMD EPYC).", "r²SCAN+rVV10 single point on a slab, with a search for lower electronic states, 2 runs (64 to 67 atoms): 71 to 117 s each on 16 vCPUs (AMD EPYC).", "optB88-vdW single point on a slab, with a search for lower electronic states, 2 runs (64 to 67 atoms): 18 to 35 s each on 16 vCPUs (AMD EPYC).", "RPBE single point on a slab, with a search for lower electronic states, 2 runs (64 to 67 atoms): 17 to 39 s each on 16 vCPUs (AMD EPYC).", "rev-vdW-DF2 force constants of an adsorbate by finite differences in the DFT code (67 atoms): 232 s on 16 vCPUs (AMD EPYC)."]}